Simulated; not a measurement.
{"material": "amorphous SiO₂/largely crystalline HfO₂ with an oxide layer of 75% Al and 25% Y", "family": "dipole layers between amorphous silica and largely crystalline hafnia", "design": {"dopant": "Al", "codopant": "Y", "share": 25}, "added_cations_1e14_per_cm2": {"Al": 5.44, "Y": 1.81}, "method": "Learned potentials made this structure. NEP89 quenched the two films, and PET-MAD relaxed them, and then, with every mass set to 25 u, melted the middle of the stack at 5000 K, held it at 3200 K for 4.5 ps, cooled it to 1400 K in 9 ps and then to 100 K, and relaxed it. r²SCAN at 500 eV (PAW, Γ point, dipole correction) then relaxed it for up to 12 steps, towards 0.12 eV/Å. Atoms tagged 0 stayed where the potentials put them, and those tagged 2 moved as one body. The undoped stacks' and crystalline oxides' values were calculated beforehand in the DFT code, with the same PAW files. A threshold shift is the vacuum step of a blank, which is the same stack with a layer of HfO₂, less this stack's.", "check_against_measurements": "This method missed its check: for six elements, differences between mean shifts were 0.32 V off, where 0.25 was allowed and predicting no change gives 0.44. That supports a large change's direction, and not its size. The other quantities are unchecked. Measured with Al alone, in other stacks: +40 mV for each 10¹⁴/cm² (Suarez-Segovia et al., IEEE Electron Device Letters), and +0.12 V for 0.56 nm of its oxide (Zheng et al., IEEE Transactions on Electron Devices, 2022). Measured with Y alone, in other stacks: −0.14 V for 0.1 nm of its oxide, and −0.22 V for 0.7 nm (Zheng et al., IEEE Transactions on Electron Devices, 2022).", "limits": "There is no silicon channel, gate metal or fixed charge, and the layer was put at the interface by hand. The potentials have no explicit long-range electrostatics. PET-MAD's energies favour large dipoles more than r²SCAN's do, so it probably exaggerates differences between layers. The slab's free faces can set its gap. The melt's height is fixed by an assumed volume for each oxide, which the added thickness mostly repeats.", "note": "This is one small glass. Its step scatters from glass to glass by 0.6 to 1.2 V, depending on the layer, so only the mean of many is a prediction. A state's shares are as the DFT code divides it among the atoms, and another division would give other shares.", "zero_of_the_shifts": "The blank only adds HfO₂ to HfO₂, which should shift nothing, yet its vacuum step lies 0.26 ± 0.05 V from that of the stack with no layer, for an unknown cause. So the zero of these shifts is unsure by about that much, and those from the blank were mostly more negative than the measured ones. This layer's mean shift is negative from the blank and positive from the stack with no layer, so the calculation doesn't show which way it moves a threshold.", "threshold_shift_of_all_cells_V": {"mean": -0.074, "standard_error": 0.081, "cells": 128, "mean_from_the_stack_with_no_layer": 0.19}, "r2SCAN": {"vacuum_step_hafnia_less_silica_eV": -2.394, "slab_gap_eV": 3.752, "highest_filled_state_shares": {"Si": 0.01, "O": 0.95, "Hf": 0.01, "Al": 0.02, "Y": 0.01}, "lowest_empty_state_shares": {"Si": 0.0, "O": 0.39, "Hf": 0.61, "Al": 0.0, "Y": 0.0}, "threshold_shift_V": 1.153, "largest_force_left_eV_per_angstrom": 0.112, "dopants": {"Al": {"effective_coordination_number": 4.09, "oxygen_bond_angstrom": 1.8, "share_of_its_oxygens_on_Si": 0.6, "share_of_its_oxygens_on_Hf": 0.4}, "Y": {"effective_coordination_number": 4.32, "oxygen_bond_angstrom": 2.212, "share_of_its_oxygens_on_Si": 0.4, "share_of_its_oxygens_on_Hf": 0.5}}, "Si_O_Si_bridges": 40, "oxygens_on_one_Si": 16, "O_O_bonds": 0}, "structure_from_the_learned_potentials": {"cell_angstrom": [10.5, 10.5, 29.0], "elements": "Si Si O O O O Si Si O Si Si Si O O Si O O O O O Si Si Si O Si Si O O Si Si O Si O O O O O Si Si O O O O O O O O O O O Si O Si O O O Si O O O Si O O O O O O O O Si Si O O O O O Hf Hf Hf O O O Hf O O O O O Hf O Hf O Hf O O O O Hf O O Hf O Hf Hf Hf O O Hf Hf O Hf O O O O O Hf O O O O O Hf Hf Hf O Hf O Hf O O O O O O Hf O O O O O Hf O Hf O Al Al O Y O O Al O O Al O O Al O O Y Al O O", "tags": "11101110100010000010101010011111000100001110011001001010010111100110010111211111121212222121212112221222111211222212111221212112221111222222112111111111111111111111", "positions_angstrom": [[4.095, 9.077, 12.395], [8.182, 1.051, 9.426], [1.936, 5.76, 9.779], [2.651, 1.291, 7.4], [4.37, 4.698, 16.363], [7.83, 8.366, 13.25], [4.241, 8.488, 15.167], [8.625, 1.405, 6.291], [0.17, 9.463, 12.019], [2.862, 2.906, 7.331], [1.826, 6.92, 8.684], [10.411, 3.842, 6.241], [8.615, 1.397, 16.631], [6.499, 3.457, 7.564], [7.624, 4.631, 7.608], [4.256, 3.054, 6.409], [7.015, 5.874, 6.784], [8.949, 10.359, 5.868], [5.469, 8.292, 12.038], [7.37, 8.236, 5.742], [0.281, 0.353, 11.249], [3.783, 0.12, 7.438], [2.588, 4.325, 10.138], [3.461, 9.398, 6.407], [7.011, 8.793, 11.896], [7.291, 8.768, 8.949], [8.755, 1.414, 7.934], [8.013, 4.224, 13.748], [9.32, 4.823, 12.904], [7.77, 4.016, 10.492], [0.174, 3.89, 13.461], [5.978, 4.505, 16.454], [2.096, 7.242, 5.537], [6.136, 8.044, 8.059], [7.091, 1.838, 5.805], [2.668, 3.096, 13.426], [9.135, 4.276, 7.154], [0.604, 6.722, 6.025], [6.324, 7.329, 6.595], [3.176, 3.6, 8.789], [4.327, 0.155, 12.656], [1.58, 0.33, 10.241], [7.591, 2.428, 10.092], [7.843, 4.937, 9.172], [9.776, 2.42, 5.659], [7.539, 8.194, 10.46], [1.524, 8.409, 9.236], [1.421, 3.504, 6.824], [3.222, 7.095, 7.86], [9.114, 4.281, 11.39], [3.409, 7.758, 6.382], [8.639, 8.682, 7.99], [6.561, 3.618, 14.007], [4.869, 7.239, 5.873], [5.073, 4.444, 13.812], [10.0, 7.893, 5.76], [8.78, 8.806, 6.341], [3.069, 8.83, 11.197], [7.026, 10.352, 9.196], [6.546, 4.564, 11.354], [1.326, 2.967, 12.542], [6.06, 2.519, 12.864], [1.478, 3.511, 11.019], [5.224, 0.85, 7.213], [3.758, 9.966, 8.899], [0.599, 1.522, 12.395], [3.813, 4.516, 11.115], [0.204, 5.249, 5.404], [0.657, 6.54, 7.642], [2.497, 9.544, 9.879], [5.748, 2.313, 6.692], [9.45, 0.641, 10.355], [6.385, 3.141, 15.558], [6.232, 2.307, 19.893], [7.923, 2.415, 23.59], [1.26, 7.396, 17.732], [0.14, 4.262, 19.398], [5.104, 4.217, 19.495], [5.035, 7.55, 19.411], [5.804, 8.431, 15.055], [3.349, 7.554, 16.198], [2.673, 5.92, 23.584], [0.084, 7.511, 19.414], [10.364, 2.418, 23.533], [0.773, 0.646, 17.673], [7.925, 5.914, 23.586], [2.666, 9.419, 23.588], [10.318, 7.671, 21.577], [9.069, 7.667, 23.163], [2.168, 4.849, 15.412], [6.482, 9.415, 22.063], [1.1, 2.317, 19.877], [9.07, 0.664, 23.165], [1.212, 5.902, 20.038], [7.595, 4.162, 21.774], [8.944, 8.304, 18.659], [5.977, 9.534, 19.814], [3.816, 0.666, 23.163], [5.068, 0.665, 21.579], [7.598, 0.663, 21.777], [10.231, 0.673, 15.715], [5.069, 7.664, 21.576], [3.816, 7.668, 23.16], [3.819, 4.167, 23.165], [10.299, 0.758, 19.472], [8.138, 8.792, 16.225], [1.602, 4.156, 17.938], [1.233, 5.92, 22.057], [7.413, 9.341, 18.02], [3.172, 0.464, 18.25], [6.483, 5.914, 22.062], [7.596, 7.666, 21.775], [5.068, 4.165, 21.58], [10.32, 0.666, 21.578], [0.774, 9.463, 19.854], [10.365, 5.919, 23.53], [2.649, 5.876, 17.173], [3.464, 8.509, 18.786], [3.947, 5.747, 18.757], [2.346, 7.67, 21.769], [2.348, 0.669, 21.772], [3.829, 2.706, 18.97], [6.482, 2.412, 22.063], [7.643, 2.141, 18.119], [1.23, 9.42, 22.058], [8.343, 0.413, 19.073], [4.81, 0.793, 19.404], [10.36, 9.42, 23.533], [1.233, 2.418, 22.06], [2.671, 2.419, 23.589], [9.731, 6.316, 13.182], [6.186, 5.867, 20.03], [6.435, 3.931, 17.932], [6.329, 7.7, 17.968], [5.107, 9.415, 23.531], [9.07, 4.163, 23.161], [5.113, 2.415, 23.537], [5.115, 5.919, 23.536], [7.918, 9.415, 23.596], [2.347, 4.168, 21.774], [0.823, 2.44, 15.805], [2.278, 2.208, 17.568], [10.319, 4.164, 21.575], [2.293, 9.252, 17.301], [7.024, 10.413, 11.995], [3.534, 3.779, 14.866], [0.534, 4.144, 15.298], [3.706, 2.192, 15.976], [10.081, 8.448, 13.691], [6.205, 0.466, 14.732], [5.924, 0.735, 17.595], [7.339, 9.399, 14.722], [3.462, 8.396, 13.745], [9.02, 10.338, 14.398], [5.097, 4.037, 12.041], [9.236, 2.819, 19.04], [3.844, 9.925, 15.961], [5.907, 0.77, 12.976], [0.877, 9.483, 15.679], [6.847, 5.702, 15.974], [8.532, 6.529, 16.923], [4.964, 0.847, 15.985], [9.913, 5.21, 16.011], [9.464, 5.768, 18.848]]}, "structure_after_r2SCAN": {"cell_angstrom": [10.5, 10.5, 29.0], "elements": "Si Si O O O O Si Si O Si Si Si O O Si O O O O O Si Si Si O Si Si O O Si Si O Si O O O O O Si Si O O O O O O O O O O O Si O Si O O O Si O O O Si O O O O O O O O Si Si O O O O O Hf Hf Hf O O O Hf O O O O O Hf O Hf O Hf O O O O Hf O O Hf O Hf Hf Hf O O Hf Hf O Hf O O O O O Hf O O O O O Hf Hf Hf O Hf O Hf O O O O O O Hf O O O O O Hf O Hf O Al Al O Y O O Al O O Al O O Al O O Y Al O O", "tags": "11101110100010000010101010011111000100001110011001001010010111100110010111211111121212222121212112221222111211222212111221212112221111222222112111111111111111111111", "positions_angstrom": [[4.076, 8.85, 12.322], [8.191, 1.028, 9.408], [1.941, 5.759, 9.793], [2.651, 1.291, 7.4], [4.37, 4.343, 16.325], [7.803, 8.105, 13.159], [4.214, 8.143, 15.063], [8.625, 1.405, 6.291], [0.158, 9.31, 11.908], [2.862, 2.906, 7.331], [1.826, 6.92, 8.684], [10.411, 3.842, 6.241], [8.607, 1.061, 16.558], [6.499, 3.457, 7.564], [7.624, 4.631, 7.608], [4.256, 3.054, 6.409], [7.015, 5.874, 6.784], [8.949, 10.359, 5.868], [5.455, 8.101, 11.921], [7.37, 8.236, 5.742], [0.27, 0.227, 11.19], [3.783, 0.12, 7.438], [2.585, 4.312, 10.138], [3.461, 9.398, 6.407], [6.996, 8.609, 11.836], [7.291, 8.768, 8.949], [8.755, 1.414, 7.934], [8.05, 3.877, 13.72], [9.327, 4.584, 12.925], [7.783, 3.979, 10.47], [0.201, 3.668, 13.424], [5.977, 4.152, 16.388], [2.096, 7.242, 5.537], [6.136, 8.044, 8.059], [7.091, 1.838, 5.805], [2.705, 2.841, 13.343], [9.135, 4.276, 7.154], [0.604, 6.722, 6.025], [6.324, 7.329, 6.595], [3.176, 3.6, 8.789], [4.293, -0.087, 12.661], [1.598, 0.281, 10.231], [7.607, 2.398, 10.077], [7.843, 4.937, 9.172], [9.776, 2.42, 5.659], [7.571, 8.102, 10.401], [1.489, 8.415, 9.183], [1.421, 3.504, 6.824], [3.222, 7.095, 7.86], [9.136, 4.214, 11.364], [3.409, 7.758, 6.382], [8.639, 8.682, 7.99], [6.559, 3.35, 13.939], [4.869, 7.239, 5.873], [5.094, 4.217, 13.793], [10.0, 7.893, 5.76], [8.78, 8.806, 6.341], [3.055, 8.688, 11.111], [7.026, 10.352, 9.196], [6.564, 4.466, 11.378], [1.35, 2.792, 12.471], [6.017, 2.302, 12.773], [1.486, 3.438, 10.989], [5.224, 0.85, 7.213], [3.758, 9.966, 8.899], [0.584, 1.374, 12.343], [3.805, 4.468, 11.135], [0.204, 5.249, 5.404], [0.657, 6.54, 7.642], [2.498, 9.5, 9.841], [5.748, 2.313, 6.692], [9.447, 0.567, 10.32], [6.368, 2.807, 15.469], [6.186, 1.902, 19.801], [7.875, 2.005, 23.486], [1.24, 7.035, 17.635], [0.092, 3.886, 19.268], [5.059, 3.825, 19.391], [5.015, 7.151, 19.304], [5.781, 8.122, 14.97], [3.333, 7.185, 16.08], [2.625, 5.51, 23.479], [0.064, 7.129, 19.319], [10.316, 2.008, 23.428], [0.744, 0.251, 17.583], [7.877, 5.504, 23.48], [2.618, 9.009, 23.483], [10.27, 7.261, 21.472], [9.021, 7.257, 23.058], [2.165, 4.502, 15.354], [6.434, 9.005, 21.958], [1.064, 1.922, 19.774], [9.022, 0.254, 23.06], [1.175, 5.502, 19.937], [7.548, 3.752, 21.669], [8.961, 7.947, 18.519], [5.959, 9.131, 19.728], [3.768, 0.256, 23.058], [5.02, 0.255, 21.474], [7.55, 0.253, 21.672], [10.204, 0.328, 15.632], [5.021, 7.254, 21.471], [3.768, 7.258, 23.055], [3.771, 3.757, 23.06], [10.266, 0.37, 19.37], [8.095, 8.506, 16.139], [1.592, 3.782, 17.857], [1.185, 5.51, 21.952], [7.382, 8.952, 17.947], [3.143, 0.084, 18.133], [6.435, 5.504, 21.957], [7.549, 7.256, 21.67], [5.02, 3.756, 21.475], [10.272, 0.256, 21.472], [0.761, 9.072, 19.774], [10.317, 5.509, 23.425], [2.628, 5.526, 17.096], [3.472, 8.133, 18.649], [3.913, 5.372, 18.688], [2.298, 7.26, 21.664], [2.3, 0.26, 21.667], [3.798, 2.302, 18.884], [6.434, 2.002, 21.958], [7.612, 1.76, 18.043], [1.182, 9.01, 21.953], [8.306, 0.033, 18.981], [4.772, 0.389, 19.298], [10.313, 9.01, 23.428], [1.185, 2.009, 21.955], [2.623, 2.009, 23.484], [9.694, 6.063, 13.333], [6.152, 5.456, 19.936], [6.418, 3.553, 17.856], [6.341, 7.28, 17.891], [5.059, 9.005, 23.426], [9.022, 3.754, 23.056], [5.065, 2.005, 23.432], [5.067, 5.509, 23.431], [7.87, 9.006, 23.491], [2.299, 3.758, 21.669], [0.836, 2.072, 15.729], [2.253, 1.835, 17.487], [10.271, 3.754, 21.47], [2.25, 8.891, 17.184], [7.01, 10.219, 11.985], [3.55, 3.466, 14.806], [0.546, 3.777, 15.262], [3.7, 1.851, 15.9], [10.081, 8.216, 13.544], [6.179, 0.175, 14.669], [5.884, 0.342, 17.506], [7.308, 9.112, 14.636], [3.456, 8.076, 13.628], [8.992, 10.048, 14.311], [5.099, 3.922, 12.005], [9.201, 2.424, 18.968], [3.795, 9.573, 15.852], [5.867, 0.556, 12.934], [0.827, 9.116, 15.572], [6.869, 5.338, 15.922], [8.571, 6.203, 16.797], [4.916, 0.487, 15.903], [9.914, 4.751, 16.057], [9.427, 5.415, 18.764]]}, "run_times": ["melt and quench of 2 cells with the learned potential PET-MAD, 64 runs (164 atoms): 2,008 to 5,995 s each on 4 vCPUs (AMD EPYC, Intel Xeon).", "r²SCAN relaxation, 128 runs (164 atoms): 88 to 833 s each on 16 vCPUs (AMD EPYC, Intel Xeon).", "HSE06 single point, 4 runs (164 atoms): 411 to 614 s each on 16 vCPUs (AMD EPYC)."]}